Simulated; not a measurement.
{"formula": "PtSnGe", "space_group": "F-43m", "property": "band gap", "method": {"name": "HSE06, without phonons or spin–orbit coupling", "program": "dft", "known_error": "In our tests HSE06 closed several narrow gaps, of up to 0.3 eV, and an optical one of 0.75 eV. A zero can also be false where the real crystal has a lower symmetry."}, "structure": {"cell": {"a": 6.267}, "sites": [["Pt", "4a", 0, 0, 0], ["Sn", "4c", 0.25, 0.25, 0.25], ["Ge", "4d", 0.75, 0.75, 0.75]], "relaxed_in": "r²SCAN", "starting_structure": "a calculated one from the Alexandria database"}, "values": {"band_gap_eV": 0.0, "band_gap_with_spin_orbit_eV": null}, "ground_state": {"method": "r²SCAN", "program": "dft", "energy_above_hull_meV_per_atom": 81, "band_gap_eV": 0.0, "band_gap_with_spin_orbit_eV": 0.0, "magnetic_order": "none"}, "notes_on_the_results": {"notes": ["HSE06 with spin–orbit coupling wasn't run, since so plain a metal would have no gap with it either."]}, "run_times": {"this_property": ["HSE06 single point with band energies (3 atoms, 6×6×6 k-mesh, bands at 3 k-points): 10 s on 16 vCPUs (AMD EPYC)."]}}